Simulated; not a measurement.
{"formula": "Mg4In7Ga", "space_group": "P-1", "property": "Bader charges", "method": {"name": "r²SCAN, with Bader's analysis of the density", "program": "our DFT code", "known_error": "In our tests on over 100 crystals, our DFT code's and VASP's mean charges of an element differed by 0.01 e in the median, and by about 0.3 e at most, in perchlorates, where our DFT code's match a calculation with all the electrons."}, "notes": ["Sites are numbered by element in the order of the structure's list, and are given only where an element's atoms differ by 0.05 e or more.", "A Bader charge is not an oxidation state: in a salt it's usually smaller, and in an alloy it also counts how the atoms share the space.", "Our own script averages the atoms' charges, and gives any maximum of the density on a bond between two like atoms of a non-metal or metalloid to those atoms.", "Electrons between the atoms, as in an electride, count as an atom's unless the density has a maximum there.", "The remaining notes are on the crystal's structure and ground state.", "The crystal's structure is within 0.1 Å of space group C2/m."], "structure": {"cell": {"a": 4.448, "b": 5.541, "c": 12.574, "alpha": 90.1, "beta": 99.86, "gamma": 113.78}, "sites": [["Mg", "2i", 0.004, 0.3507, 0.656], ["Mg", "2i", 0.254, 0.5944, 0.9148], ["In", "1a", 0, 0, 0], ["In", "2i", 0.2478, 0.2394, 0.2542], ["In", "2i", 0.2548, 0.9271, 0.5822], ["In", "2i", 0.4876, 0.809, 0.1672], ["Ga", "1h", 0.5, 0.5, 0.5]], "relaxed_in": "r²SCAN", "starting_structure": "a calculated one from the Alexandria database"}, "values": {"mean_charges_e": {"Mg": 1.41, "In": -0.72, "Ga": -0.62}, "charges_of_unlike_sites_e": {"Mg1": 1.44, "Mg2": 1.38, "In1": -0.94, "In2": -0.65, "In3": -0.5, "In4": -0.89}, "mean_basin_volumes_Å3": {"Mg": 8.5, "In": 31.2, "Ga": 25.7}}, "ground_state": {"method": "r²SCAN", "program": "our DFT code", "energy_above_hull_meV_per_atom": 48, "magnetic_order": "none"}, "run_times": {"this_property": ["Our DFT code, r²SCAN single point with Bader charges (12 atoms, 352 k-points): 25 s on 16 vCPUs (AMD EPYC)."]}}